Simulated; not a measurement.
{"formula": "Mn3InSb5", "space_group": "P6/mmm", "property": "orbital make-up of the electronic states", "method": {"name": "r²SCAN, with Löwdin's projections of the states", "program": "our DFT code", "known_error": "In our tests on 61 crystals, our DFT code and VASP agreed within 0.05 eV on a centre and 1 point on a share nine times in ten, but another choice of orbitals often changes a share by 10 to 60% of itself, and typically moves a centre by 0.1 eV, or by 0.3 for an early metal's d and 0.7 for a metal's p."}, "notes": ["Our DFT code projects the states on free atoms' orbitals, made orthogonal by Löwdin's method, and our own script averages over energy, so counts and shares are approximate.", "A shell's centre is the mean energy of the middle 80% of its filled states, over all its element's atoms, and its marks are the means around their 10% and 90% points. Its count includes its share of the bonds, so a formally empty shell has one too.", "Energies are from the Fermi level, and states are counted down to −12 eV, or −17 for In 5s, In 5p, Sb 5s and Sb 5p. A shell may have gaps between its marks, so its centre is a mean and needn't be a level. Weight in a distant band can pull a mark far out, and the centre too.", "Densities of states are of both spins, and are converged to about 5%, except beside narrow peaks and in dips. Those at the Fermi level are averaged over about 0.1 eV, so beside a steep edge they take in its tail.", "The rest of the states lies in shells that aren't named, such as most elements' outer s, or in no orbital, as between the atoms. Most metals' empty p shells aren't projected on, so their neighbours' counts and shares take in part of that weight.", "These states are calculated without spin–orbit coupling, which would split In 5p and Sb 5p.", "The remaining notes are on the crystal's structure and ground state.", "r²SCAN can give a metal moments that are too large, or that the real one lacks, and can choose the wrong order.", "r²SCAN's large moments on Mn made several metals' volumes over 5% too large in our tests."], "caution": "The crystal's structure or ground state is in some doubt; see the notes after the results.", "values": {"filled_shells": {"Mn 3d": {"electrons_per_atom": 5.8, "centre_eV": -2.4, "lower_mark_eV": -4.3, "upper_mark_eV": -0.6}, "In 5s": {"electrons_per_atom": 1.9, "centre_eV": -4.39, "lower_mark_eV": -6.0, "upper_mark_eV": -1.9}, "In 5p": {"electrons_per_atom": 1.1, "centre_eV": null, "lower_mark_eV": null, "upper_mark_eV": -0.5}, "Sb 5s": {"electrons_per_atom": 1.8, "centre_eV": -9.34, "lower_mark_eV": -11.3, "upper_mark_eV": -3.8}, "Sb 5p": {"electrons_per_atom": 3.4, "centre_eV": -3.19, "lower_mark_eV": -6.5, "upper_mark_eV": -0.8}}, "states_at_the_fermi_level_per_eV_per_atom": 0.47, "mean_states_per_eV_per_atom_in_ranges_from_the_fermi_level": {"−1.5 to 0 eV": 0.69, "−0.3 to 0 eV": 0.51, "0 to 0.3 eV": 0.44, "0 to 1.5 eV": 0.56}, "shares_at_the_fermi_level_percent": {"Sb 5p": 43, "Mn 3d": 40, "In 5p": 7, "Sb 5s": 3, "In 5s": 1, "the rest": 5}, "states_at_the_fermi_level_per_eV_per_atom_of_its_element": {"Mn 3d": 0.57, "In 5s": 0.026, "In 5p": 0.31, "Sb 5s": 0.029, "Sb 5p": 0.37}}, "structure": {"cell": {"a": 5.459, "c": 8.533}, "sites": [["Mn", "3f", 0.5, 0, 0], ["In", "1b", 0, 0, 0.5], ["Sb", "1a", 0, 0, 0], ["Sb", "4h", "1/3", "2/3", 0.266]], "relaxed_in": "r²SCAN", "starting_structure": "a calculated one from the Open Quantum Materials Database"}, "ground_state": {"method": "r²SCAN", "program": "our DFT code", "energy_above_hull_meV_per_atom": 208, "magnetic_order": "antiferromagnetic", "kind_of_order_is_decided_in_this_method": false}, "notes_on_the_results": {"notes": ["Part of In 5p lies far down, among the s bands, which pull its lower mark down to −10.8 eV, and can pull its centre too, which comes out at −3.90 eV, so neither is given as a value.", "Within 1.5 eV of the Fermi level the density of states, per eV and atom and averaged over about 0.1 eV, is highest (0.96) at −0.65 eV. It stays above half of that from −1.53 to −0.03 eV, which reaches beyond those 1.5 eV. Within 1.5 eV of the Fermi level it is lowest (0.44) at +0.20 eV.", "The remaining notes are on the crystal's structure and ground state.", "The magnetic order is undecided, since the lowest states are too close to rank with confidence."]}, "run_times": {"this_property": ["Our DFT code, r²SCAN single point with density of states (18 atoms, 192 k-points, 784-point k-mesh for the density of states, spin-polarised): 86 s on 16 vCPUs (AMD EPYC)."]}}